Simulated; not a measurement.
{"formula": "CaRh2Zn9", "space_group": "I4_1/amd", "property": "electric field gradients and quadrupole couplings", "method": {"name": "r²SCAN", "program": "dft", "known_error": "In our tests on 74 crystals, 83 quadrupole couplings of various elements lay typically 10% from the measured ones, and within 25% four times in five, though small ones can be far off."}, "notes": ["The gradients are for atoms at rest. Vzz is the tensor's principal value of largest size. A coupling is the size of eQVzz/h, for the isotope's tabulated quadrupole moment Q (Stone, IAEA, INDC(NDS)-0833, 2021). A site's number counts its element's sites in the structure's order."], "caution": "Some of these results are doubtful; see the notes after them.", "values": {"sites": {"Ca": {"Vzz_1e21_V_per_m2": 0.17, "asymmetry": 0.0, "isotope": "43Ca", "quadrupole_coupling_size_MHz": 0.168, "highest_NQR_line_MHz": 0.036}, "Rh": {"Vzz_1e21_V_per_m2": -4.46, "asymmetry": 0.98}, "Zn1": {"Vzz_1e21_V_per_m2": 4.44, "asymmetry": 0.0, "Vzz_axis": "along c", "isotope": "67Zn", "quadrupole_coupling_size_MHz": 13.1, "highest_NQR_line_MHz": 3.93}, "Zn2": {"Vzz_1e21_V_per_m2": -4.52, "asymmetry": 0.9, "Vzz_axis": "towards a neighbouring Zn", "isotope": "67Zn", "quadrupole_coupling_size_MHz": 13.3, "highest_NQR_line_MHz": 3.58}}}, "structure": {"origin_choice": 2, "cell": {"a": 10.42, "c": 6.889}, "sites": [["Ca", "4a", 0, 0.75, 0.125], ["Rh", "8d", 0, 0, 0.5], ["Zn", "4b", 0, 0.25, 0.375], ["Zn", "32i", 0.1219, 0.0419, 0.1834]], "relaxed_in": "r²SCAN", "starting_structure": "a calculated one from the Alexandria database"}, "ground_state": {"method": "r²SCAN", "program": "dft", "energy_above_hull_meV_per_atom": 22, "magnetic_order": "none"}, "notes_on_the_results": {"notes": ["At Ca and Rh, a coarser mesh of k-points may change the gradient by up to a quarter, or by 0.04 × 10²¹ V/m² where it is small.", "Where the asymmetry is near 1, Vzz's sign and axis say little."]}, "run_times": {"this_property": ["r²SCAN single point with electric field gradients, 2 runs (24 atoms): 16 s (500 k-points) and 23 s (256 k-points) on 16 vCPUs."]}}